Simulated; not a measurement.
{"formula": "Fe2I5Br", "space_group": "P1", "property": "orbital make-up of the electronic states", "method": {"name": "r²SCAN+U+rVV10 (U = 2.5 eV on Fe), with Löwdin's projections of the states", "program": "our DFT code", "known_error": "In our tests on eleven compounds of Cr to Ni, VASP's U, which acts on other orbitals than our DFT code's, gave the d states 1 to 9 points more of the valence edge, in one made the lowest empty state another band's, and moved the d states' centre up by up to 0.4 eV and the anion's p down by up to 0.6 in the five where those were compared, while another choice of orbitals often changes a share by 10 to 60% of itself."}, "notes": ["Our DFT code projects the states on free atoms' orbitals, made orthogonal by Löwdin's method, and our own script averages over energy, so counts and shares are approximate.", "A shell's centre is the mean energy of the middle 80% of its filled states, over all its element's atoms, and its marks are the means around their 10% and 90% points. Its count includes its share of the bonds, so a formally empty shell has one too.", "Energies are from the valence-band top, and states are counted down to −12 eV, or −17 for I 5p and Br 4p. A shell may have gaps between its marks, so its centre is a mean and needn't be a level. Weight in a distant band can pull a mark far out, and the centre too.", "The U lowers the filled states of the shell that it acts on and raises the empty ones, so these figures depend on its size.", "The shares of the highest filled and the lowest empty state are means over any states that are degenerate with them. Those within 0.3 eV can differ, since a flatter band nearby can outweigh that state.", "The rest of the states lies in shells that aren't named, such as most elements' outer s, or in no orbital, as between the atoms. Most metals' empty p shells aren't projected on, so their neighbours' counts and shares take in part of that weight.", "These states are calculated without spin–orbit coupling, which would split Br 4p and I 5p.", "The remaining notes are on the crystal's structure and ground state.", "In our tests on five chlorides and bromides, the gap in r²SCAN with a U was up to 1.5 eV too narrow.", "With spin–orbit coupling a gap in r²SCAN+U+rVV10 is usually too narrow, so it needn't be nearer the real one than the gap without.", "r²SCAN+U+rVV10 can choose the wrong magnetic order, or give one to a crystal that really has none."], "values": {"filled_shells": {"Fe 3d": {"electrons_per_atom": 6.1, "centre_eV": -5.56, "lower_mark_eV": -6.4, "upper_mark_eV": -1.5}, "I 5p": {"electrons_per_atom": 5.3, "centre_eV": -1.67, "lower_mark_eV": -3.5, "upper_mark_eV": -0.4}, "Br 4p": {"electrons_per_atom": 5.5, "centre_eV": -1.84, "lower_mark_eV": -3.4, "upper_mark_eV": -0.7}}, "shares_within_0.3_eV_of_the_valence_band_top_percent": {"I 5p": 88, "Fe 3d": 8, "Br 4p": 3, "the rest": 1}, "shares_within_0.3_eV_of_the_conduction_band_bottom_percent": {"Fe 3d": 66, "I 5p": 30, "Br 4p": 1, "the rest": 3}, "shares_of_the_highest_filled_state_percent": {"I 5p": 78, "Fe 3d": 15, "Br 4p": 6, "the rest": 1}, "shares_of_the_lowest_empty_state_percent": {"Fe 3d": 69, "I 5p": 27, "Br 4p": 2, "the rest": 3}}, "structure": {"cell": {"a": 7.192, "b": 7.214, "c": 7.249, "alpha": 100.56, "beta": 100.34, "gamma": 119.51}, "sites": [["Fe", "1a", 0, 0, 0], ["Fe", "1a", 0.4941, 0.5028, 0.5027], ["I", "1a", 0.0535, 0.7186, 0.1126], ["I", "1a", 0.3879, 0.3923, 0.1117], ["I", "1a", 0.5507, 0.2223, 0.6132], ["I", "1a", 0.7188, 0.0542, 0.1149], ["I", "1a", 0.8889, 0.8882, 0.6097], ["Br", "1a", 0.235, 0.5538, 0.609]], "relaxed_in": "r²SCAN+U+rVV10 (U = 2.5 eV on Fe)", "starting_structure": "a calculated one from the Alexandria database"}, "ground_state": {"method": "r²SCAN+U+rVV10", "program": "our DFT code", "energy_above_hull_meV_per_atom": 131, "magnetic_order": "antiferromagnetic"}, "run_times": {"this_property": ["Our DFT code, r²SCAN+U+rVV10 single point with density of states (16 atoms, 48 k-points, 336-point k-mesh for the density of states, spin-polarised): 6.7 min on 16 vCPUs (Intel Xeon)."]}}